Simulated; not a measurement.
{"formula": "Sc3Ga5O12", "space_group": "Ia-3d", "property": "point defect", "of": {"defect": "Ga on Sc's site"}, "method": {"name": "HSE06 supercell at one k-point, with the atoms held where r²SCAN left them after a search in PBEsol, and corrected for its size", "program": "VASP 6.6.1, with our DFT code for the band gap and the permittivities, and pydefect 0.10.1 for the correction", "known_error": "This sort of defect wasn't checked systematically, but donors' levels deeper than 0.1 eV were 0.3 eV from measured ones on average, and anion vacancies' 0.5 eV; it binds localised holes less deeply than our study in r²SCAN, by up to 2 eV in the widest gaps."}, "notes": ["An electron that might trap itself beside it wasn't sought. This Ga has no valence electron left to give once the defect's charge is 0, so at +2 and +4 the further holes are on the host's atoms. Only the nearest neighbours are listed, so longer bonds may be left out.", "The remaining notes are on the crystal's structure and ground state.", "The gap in r²SCAN is typically 20 to 30% too narrow, by our tests."], "caution": "Some of these results are doubtful; see the notes after them.", "values": {"host_band_gap_eV": 5.45, "stable_charges": [4, 2, 0, -2], "transition_levels": [{"charges": "+4/+2", "above_valence_band_eV": 0.47, "below_conduction_band_eV": 4.97}, {"charges": "+2/0", "above_valence_band_eV": 0.98, "below_conduction_band_eV": 4.46}, {"charges": "0/-2", "above_valence_band_eV": 4.49, "below_conduction_band_eV": 0.95}]}, "structure": {"cell": {"a": 11.95}, "sites": [["Sc", "24c", 0.125, 0, 0.25], ["Ga", "16a", 0, 0, 0], ["Ga", "24d", 0.375, 0, 0.25], ["O", "96h", 0.0242, 0.0596, 0.6519]], "relaxed_in": "r²SCAN", "starting_structure": "a calculated one from the Alexandria database"}, "ground_state": {"method": "r²SCAN", "program": "our DFT code", "energy_above_hull_meV_per_atom": 51, "magnetic_order": "none"}, "notes_on_the_results": {"notes": ["Charges from +4 to −2 were calculated, in a supercell of 80 atoms whose images lie 10.3 Å apart. There, at one mean-value k-point, away from Γ, VASP relaxed 26 defect structures with PBEsol, and then, with r²SCAN, the best at each charge that the defect held. A relaxation stops, often at its first step in the second functional, once it is predicted to gain under 4 meV more in the first or 8 meV in the second, and that gain is counted. One that runs out of steps may have up to 50 meV left. The size correction (after Kumagai and Oba) uses a static permittivity of 21.", "VASP then ran HSE06 on seven of the defect's structures and on the perfect cell, with the atoms held. Those are the states that were stable in r²SCAN or might become so, and the hybrid hasn't tested any other charge. The valence-band top is the perfect cell's highest level, moved by r²SCAN's step from its k-point to the true top, and the gap of 5.4 eV is HSE06's by our DFT code.", "As the Fermi level rises through the gap, the defect's charge goes from +4 to +2, then 0, then −2. (+4/+2) lies 0.47 eV above the valence-band top and 4.97 eV below the conduction-band bottom. It takes more than one electron at once (negative U), and there the charge +3 lies 0.41 eV higher. (+2/0) lies 0.98 eV above the valence-band top and 4.46 eV below the conduction-band bottom. It takes more than one electron at once (negative U), and there the charge +1 lies 0.18 eV higher. (0/−2) lies 4.49 eV above the valence-band top and 0.95 eV below the conduction-band bottom. It takes more than one electron at once (negative U), and there the charge −1 lies 0.18 eV higher.", "Counting from the valence-band top, the study from r²SCAN's energies, in the same gap, has (+4/+2) at 0.35 eV; (+2/+1) unsettled at 0.63 eV; (+1/0) at 1.07 eV; (0/−2) at 4.48 eV. That study's energy at a charge of +1 isn't plain r²SCAN's, whose self-interaction tends to spread a carrier. The trapped hole's energy is taken from its orbital, as calculated in the same structure without that carrier.", "At a charge of 0, it has 6 O at 2.05 to 2.21 Å, where Sc had 8 O at 2.25 to 2.32 Å (of which 2 O are now 2.74 to 2.80 Å away), and lies 0.4 Å off the site. At a charge of −2, it has 8 O at 2.42 to 2.67 Å and 2 Ga at 2.93 Å, where Sc had 8 O at 2.25 to 2.32 Å and 2 Ga at 2.99 Å. At a charge of +2, it has 6 O at 1.89 to 2.29 Å, where Sc had 8 O at 2.25 to 2.32 Å (of which 2 O are now 2.85 to 3.13 Å away), and lies 0.5 Å off the site, and one O atom has moved 1.6 Å off its site, and two O have formed a bond of 1.51 Å. At a charge of +4, it has 5 O at 1.90 to 2.02 Å, where Sc had 8 O at 2.25 to 2.32 Å (of which 3 O are now 2.51 to 3.12 Å away), and lies 0.7 Å off the site, and 2 O atoms have moved 1.2 to 1.5 Å off their sites, and two O have formed a bond of 1.42 Å.", "At a charge of +3, HSE06 leaves a force of 1.1 eV/Å, net of any in the perfect cell, on an atom of a localised state that misses being stable by 0.41 eV, so that state might gain up to some tenths of an eV by relaxing. With self-interaction taken out, the study in r²SCAN traps a hole 1.07 eV from the valence-band top, at a charge of +1. Methods can differ by half an eV or more on such a carrier, even on one structure.", "In the study in r²SCAN, but for the move of the valence-band top to HSE06's, the last hole at a charge of +4 and +2 is bound hardly more deeply, if at all, than one that traps itself in the perfect crystal, which gains 0.66 eV with its self-interaction avoided. So it may belong or pass to the host, and those charges may not be stable. HSE06 often makes so wide a gap too narrow, by a few tenths of an eV or, in the widest, by over 2 eV, so levels may lie further from one edge or both than is given, and one just inside the true gap may be missed."]}, "run_times": {"this_property": ["Our DFT code, r²SCAN single point (80 atoms, 3×3×3 k-mesh): 19 s on 4 vCPUs (Intel Xeon 6975P-C).", "Our DFT code, HSE06 single point (80 atoms, 2×2×2 k-mesh): 4.2 min on 16 vCPUs (Intel Xeon).", "Our DFT code, r²SCAN single point with band energies (80 atoms, 3×3×3 k-mesh, bands at 4 k-points): 25 s on 4 vCPUs (Intel Xeon 6975P-C).", "Our DFT code, r²SCAN DFPT Γ-point phonons, permittivity and Born charges with their ground state (80 atoms, 3×3×3 k-mesh, further k-points of its own for the field's response): 11 s on one H100 GPU.", "pydefect, finite-size charge corrections, 45 runs: 2 to 5 s each on 4 vCPUs, summing to 1.9 min.", "Its runs, timed or not, include those on the perfect crystal, and the semilocal search for the defect's structures."]}}